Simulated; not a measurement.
{"formula": "K2CuNbSe4", "space_group": "Fddd", "property": "relaxed structure and formation energy", "method": {"name": "r²SCAN+rVV10", "program": "dft", "known_error": "On compounds with a large volume per atom in our tests, it missed measured formation enthalpies by 0.06 eV per atom and volumes by 1.7% on average. Its competing phases and elements may have used any of our builds. Put on one zero, their energies agreed within 0.13 meV per atom in nine of ten, but about one magnetic run in fifty ended in another state."}, "notes": ["A learned potential took the relaxation's first steps, and DFT finished it. No distortion of lower symmetry was looked for, except any that an order of spins or orbitals brings, so the crystal may be unstable against one.", "The hull is built from a list of measured and predicted phases of these elements, in the same method. Most of those were relaxed by a learned potential and then loosely by DFT, which in a few left the potential's cell as it was.", "In our tests the cohesive energies of 22 transition metals missed by 0.4 eV per atom on average, and a compound carries its elements' errors in proportion.", "The formation energy is relative to bcc K, fcc Cu, bcc Nb and trigonal Se.", "Our list of phases has no other structure of this formula, so none was compared.", "r²SCAN+rVV10 puts Cu's and Ag's filled d levels too high, so such a compound's gap is typically 0.6 to 1.1 eV too narrow, and can close."], "values": {"formation_energy_eV_per_atom": -1.086, "energy_above_hull_meV_per_atom": 0, "cohesive_energy_eV_per_atom": 4.03, "band_gap_eV": 1.86, "gap_is_direct": false, "least_direct_gap_eV": 2.03, "density_g_per_cm3": 4.02, "volume_Å3_per_atom": 28.41, "magnetic_order": "none", "dimensions_of_bonding": 3, "is_polar": false, "nearest_neighbours_Å": {"Nb–Se": 2.41, "Cu–Se": 2.44, "K–Se": 3.45}, "neighbours": {"K": "8 Se at 3.45 to 3.61 Å", "Cu": "4 Se at 2.44 Å and 2 Nb at 2.85 Å [CuSe₄ tetrahedron]", "Nb": "4 Se at 2.41 Å and 2 Cu at 2.85 Å [NbSe₄ tetrahedron]", "Se": "1 Nb at 2.41 Å, 1 Cu at 2.44 Å (Nb–Se–Cu 72°) and 4 K at 3.45 to 3.61 Å"}, "lowest_mixture_of_other_formulas": [{"formula": "K3Cu3Nb2Se8", "space_group": "C2/c", "share_of_atoms": 0.667, "formation_energy_eV_per_atom": -0.964, "structure_is_from": "the Materials Project"}, {"formula": "K3NbSe4", "space_group": "Pnma", "share_of_atoms": 0.333, "formation_energy_eV_per_atom": -1.315, "structure_is_from": "the Materials Project"}], "energy_above_that_mixture_meV_per_atom": -5}, "structure": {"origin_choice": 2, "cell": {"a": 5.709, "b": 13.387, "c": 23.793}, "sites": [["K", "16g", 0.125, 0.125, 0.4451], ["Cu", "8a", 0.125, 0.125, 0.125], ["Nb", "8b", 0.125, 0.125, 0.625], ["Se", "32h", 0.1213, 0.2707, 0.9327]], "relaxed_in": "r²SCAN+rVV10", "before_relaxation": {"source": "a calculated one from the Materials Project", "space_group": "Fddd", "origin_choice": 2, "cell": {"a": 5.777, "b": 13.782, "c": 24.38}, "sites": [["K", "16g", 0.125, 0.125, 0.4454], ["Cu", "8a", 0.125, 0.125, 0.125], ["Nb", "8b", 0.125, 0.125, 0.625], ["Se", "32h", 0.1203, 0.2726, 0.9319]]}}, "notes_on_the_results": {"notes": ["Through its 4 Se, Cu shares edges with 2 Nb. Through its 4 Se, Nb shares edges with 2 Cu. That count leaves out K.", "The relaxed crystal is itself among the listed phases, one from the Materials Project, and the Materials Project or the COD lists a sample in its space group.", "No moments survive from a start with parallel spins.", "The band gap is indirect, from a point near k = (0.47, 0, 0) to a point near k = (0, 0, 0.67). The least direct gap lies at a point near k = (0.44, 0, 0). Here k is in the reciprocal axes of the conventional cell."]}, "run_times": {"relaxation_and_ground_state": ["r²SCAN+rVV10 single point (16 atoms, 20 k-points, spin-polarised): 23 s on 4 vCPUs (AMD EPYC).", "r²SCAN+rVV10 single point (16 atoms, 120 k-points): 11 s on 16 vCPUs (AMD EPYC).", "r²SCAN+rVV10 relaxation (16 atoms, 20 k-points, 6 steps): 16 s on 16 vCPUs (AMD EPYC).", "r²SCAN+rVV10 single point with band energies, 2 runs (16 atoms, 20 k-points): 10 s (bands at 19 k-points) and 19 s (bands at 64 k-points) on 16 vCPUs (AMD EPYC).", "Together these used 16 vCPU-minutes."]}}